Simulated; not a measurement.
{"material": "amorphous SiO₂/largely crystalline HfO₂ with an oxide layer of W", "family": "dipole layers between amorphous silica and largely crystalline hafnia", "design": {"dopant": "W", "codopant": null, "share": 50}, "added_cations_1e14_per_cm2": {"W": 7.26}, "method": "Learned potentials made this structure. NEP89 quenched the two films, and PET-MAD relaxed them, and then, with every mass set to 25 u, melted the middle of the stack at 5000 K, held it at 3200 K for 4.5 ps, cooled it to 1400 K in 9 ps and then to 100 K, and relaxed it. r²SCAN at 500 eV (PAW, Γ point, dipole correction) then relaxed it for up to 12 steps, towards 0.12 eV/Å. Atoms tagged 0 stayed where the potentials put them, and those tagged 2 moved as one body. The undoped stacks' and crystalline oxides' values were calculated beforehand in the DFT code, with the same PAW files. A threshold shift is the vacuum step of a blank, which is the same stack with a layer of HfO₂, less this stack's.", "check_against_measurements": "This method missed its check: for six elements, differences between mean shifts were 0.32 V off, where 0.25 was allowed and predicting no change gives 0.44. That supports a large change's direction, and not its size. The other quantities are unchecked. No measured shift was compared for W.", "limits": "There is no silicon channel, gate metal or fixed charge, and the layer was put at the interface by hand. The potentials have no explicit long-range electrostatics. PET-MAD's energies favour large dipoles more than r²SCAN's do, so it probably exaggerates differences between layers. The slab's free faces can set its gap. The melt's height is fixed by an assumed volume for each oxide, which the added thickness mostly repeats.", "note": "This is one small glass. Its step scatters from glass to glass by 0.6 to 1.2 V, depending on the layer, so only the mean of many is a prediction. A state's shares are as the DFT code divides it among the atoms, and another division would give other shares.", "zero_of_the_shifts": "The blank only adds HfO₂ to HfO₂, which should shift nothing, yet its vacuum step lies 0.26 ± 0.05 V from that of the stack with no layer, for an unknown cause. So the zero of these shifts is unsure by about that much, and those from the blank were mostly more negative than the measured ones. This layer's mean shift is negative from the blank and positive from the stack with no layer, so the calculation doesn't show which way it moves a threshold.", "threshold_shift_of_all_cells_V": {"mean": -0.239, "standard_error": 0.08, "cells": 127, "mean_from_the_stack_with_no_layer": 0.022}, "r2SCAN": {"vacuum_step_hafnia_less_silica_eV": -0.558, "slab_gap_eV": 2.322, "highest_filled_state_shares": {"O": 0.95, "Si": 0.0, "Hf": 0.05, "W": 0.0}, "lowest_empty_state_shares": {"O": 0.37, "Si": 0.0, "Hf": 0.05, "W": 0.59}, "threshold_shift_V": -0.392, "largest_force_left_eV_per_angstrom": 0.101, "dopants": {"W": {"effective_coordination_number": 4.23, "oxygen_bond_angstrom": 1.812, "share_of_its_oxygens_on_Si": 0.0, "share_of_its_oxygens_on_Hf": 0.66}}, "Si_O_Si_bridges": 48, "oxygens_on_one_Si": 0, "O_O_bonds": 0}, "structure_from_the_learned_potentials": {"cell_angstrom": [10.5, 10.5, 31.0], "elements": "O O O O Si O O Si O O O Si O O Si O O Si O O O O O O O O O O Si O Si O Si O O Si O Si O O O O Si O Si O O Si O O Si Si Si O O Si O O O O O Si Si O Si Si O Si Si Si O O O O O O O O O O Hf Hf Hf Hf Hf O Hf O O Hf Hf O O O O O O O O Hf O O O Hf Hf O Hf O O Hf Hf O Hf O O Hf O O O O O O Hf O O Hf Hf Hf O O Hf Hf Hf O Hf O O O O O O O O O W W O O O O O O O W O W O O O O O W O W O O O O W O O O O O O W", "tags": "01000010101100001000110010110110011101110110101010101000111111100011011021212121222121112212122222112212122111122221211112211211211122221111122111111111111111111111111111111111", "positions_angstrom": [[1.927, 1.31, 7.79], [8.382, 8.252, 12.265], [3.949, 4.829, 6.019], [0.362, 1.265, 5.669], [1.901, 1.433, 6.157], [4.692, 8.739, 5.535], [6.632, 6.314, 12.448], [2.369, 4.428, 6.149], [1.078, 1.434, 12.346], [0.579, 6.617, 7.593], [0.933, 6.526, 11.763], [5.542, 5.336, 11.763], [9.398, 4.539, 7.37], [5.057, 4.369, 8.22], [8.849, 8.543, 6.215], [2.846, 0.21, 5.643], [0.977, 9.171, 12.141], [0.757, 1.27, 8.906], [10.086, 7.746, 5.493], [2.122, 8.178, 6.014], [9.362, 0.233, 11.952], [9.037, 5.571, 11.912], [7.41, 8.107, 5.582], [7.438, 3.297, 8.595], [5.311, 2.602, 10.136], [5.612, 6.641, 6.828], [4.94, 7.842, 9.577], [2.532, 7.978, 10.396], [5.364, 5.053, 6.789], [0.564, 3.968, 12.019], [4.506, 2.666, 11.549], [6.166, 9.104, 7.653], [8.04, 3.655, 7.118], [2.957, 3.051, 11.333], [0.03, 5.14, 9.697], [8.88, 8.193, 9.378], [9.86, 1.13, 8.102], [0.437, 0.093, 11.623], [4.55, 1.159, 12.136], [0.829, 2.567, 9.875], [2.357, 2.89, 5.595], [8.218, 9.561, 9.958], [7.99, 6.774, 11.681], [6.804, 4.389, 6.308], [1.392, 2.762, 11.384], [1.598, 4.3, 7.604], [4.478, 8.946, 11.914], [5.981, 8.136, 6.345], [6.746, 10.351, 12.0], [1.528, 5.65, 5.394], [5.217, 10.33, 11.478], [9.491, 1.085, 6.515], [6.067, 3.772, 9.322], [8.904, 10.156, 6.063], [3.611, 9.394, 7.841], [0.962, 7.053, 6.076], [5.141, 3.896, 12.427], [10.397, 8.084, 9.948], [7.997, 7.001, 10.048], [0.858, 0.109, 10.04], [6.316, 4.948, 10.388], [8.155, 9.721, 11.582], [4.034, 7.722, 10.916], [8.875, 8.168, 7.789], [4.966, 9.235, 8.732], [0.256, 5.11, 8.108], [4.213, 6.244, 11.548], [0.002, 5.301, 11.316], [3.306, 9.262, 6.241], [1.071, 7.953, 11.055], [5.132, 10.401, 9.84], [8.444, 2.309, 6.295], [2.522, 6.508, 25.544], [2.387, 5.258, 21.967], [2.518, 1.259, 25.547], [5.664, 6.187, 16.741], [6.02, 8.948, 25.602], [0.423, 3.946, 18.982], [4.267, 1.298, 23.592], [7.903, 1.828, 16.972], [9.521, 5.137, 24.072], [4.27, 2.552, 25.176], [0.771, 7.8, 25.174], [7.829, 6.359, 21.301], [7.769, 7.801, 25.174], [1.731, 2.887, 20.842], [0.448, 4.584, 21.09], [1.2, 6.164, 19.759], [7.769, 1.301, 23.592], [0.77, 2.55, 25.175], [0.763, 1.144, 21.4], [2.521, 8.949, 25.606], [0.89, 9.606, 20.436], [0.772, 4.022, 23.786], [0.766, 1.3, 23.59], [2.521, 3.7, 25.604], [9.519, 6.505, 25.544], [7.767, 6.551, 23.59], [8.121, 8.23, 20.591], [9.484, 9.59, 19.759], [6.018, 6.508, 25.544], [9.52, 3.696, 25.598], [6.157, 8.572, 18.564], [2.523, 10.387, 24.077], [8.104, 1.73, 21.405], [6.02, 1.259, 25.547], [6.02, 5.137, 24.073], [6.164, 2.434, 21.609], [1.788, 9.698, 18.062], [10.118, 5.961, 18.282], [2.717, 3.591, 19.13], [7.77, 9.274, 23.786], [6.02, 10.388, 24.077], [9.521, 8.945, 25.598], [6.021, 3.699, 25.601], [5.881, 3.808, 20.071], [4.268, 6.549, 23.587], [10.422, 7.944, 18.79], [6.606, 5.868, 19.389], [6.061, 5.226, 21.781], [9.027, 5.496, 19.866], [4.27, 4.022, 23.787], [4.27, 7.799, 25.174], [9.784, 2.836, 21.646], [1.82, 6.386, 14.336], [7.771, 2.552, 25.175], [0.422, 1.801, 14.992], [4.034, 6.296, 21.445], [4.27, 9.272, 23.788], [8.514, 5.707, 14.737], [9.391, 2.642, 18.379], [4.426, 1.165, 21.47], [9.522, 10.387, 24.075], [0.774, 9.273, 23.788], [2.521, 5.137, 24.074], [7.77, 4.024, 23.785], [4.253, 2.53, 20.029], [2.624, 1.843, 18.16], [6.002, 10.359, 21.992], [9.484, 5.518, 22.106], [9.448, 0.134, 21.894], [9.52, 1.255, 25.547], [0.769, 6.548, 23.59], [4.668, 10.211, 19.948], [8.255, 4.196, 15.451], [2.076, 5.132, 15.45], [9.497, 0.291, 14.946], [8.348, 6.944, 17.432], [9.21, 3.026, 14.507], [4.232, 2.271, 15.954], [9.97, 1.174, 19.626], [3.94, 4.95, 15.054], [2.61, 0.431, 21.933], [8.323, 0.176, 16.333], [3.09, 4.404, 17.244], [6.659, 6.925, 17.944], [0.865, 5.676, 16.724], [4.285, 10.194, 16.996], [1.431, 3.588, 14.769], [7.764, 2.96, 19.69], [8.981, 9.823, 17.766], [2.729, 0.368, 17.097], [6.458, 3.876, 15.358], [1.806, 8.03, 19.391], [5.55, 3.672, 17.996], [2.934, 7.864, 20.836], [1.965, 0.564, 15.432], [6.95, 9.82, 15.798], [6.178, 9.34, 20.365], [8.9, 4.386, 17.174], [0.049, 2.008, 16.849], [5.699, 7.781, 21.192], [7.54, 0.116, 20.014], [2.888, 7.491, 18.181], [4.077, 5.017, 19.902], [4.784, 3.839, 16.352]]}, "structure_after_r2SCAN": {"cell_angstrom": [10.5, 10.5, 31.0], "elements": "O O O O Si O O Si O O O Si O O Si O O Si O O O O O O O O O O Si O Si O Si O O Si O Si O O O O Si O Si O O Si O O Si Si Si O O Si O O O O O Si Si O Si Si O Si Si Si O O O O O O O O O O Hf Hf Hf Hf Hf O Hf O O Hf Hf O O O O O O O O Hf O O O Hf Hf O Hf O O Hf Hf O Hf O O Hf O O O O O O Hf O O Hf Hf Hf O O Hf Hf Hf O Hf O O O O O O O O O W W O O O O O O O W O W O O O O O W O W O O O O W O O O O O O W", "tags": "01000010101100001000110010110110011101110110101010101000111111100011011021212121222121112212122222112212122111122221211112211211211122221111122111111111111111111111111111111111", "positions_angstrom": [[1.927, 1.31, 7.79], [8.42, 8.243, 12.245], [3.949, 4.829, 6.019], [0.362, 1.265, 5.669], [1.901, 1.433, 6.157], [4.692, 8.739, 5.535], [6.657, 6.312, 12.444], [2.369, 4.428, 6.149], [1.186, 1.437, 12.315], [0.579, 6.617, 7.593], [0.883, 6.556, 11.814], [5.568, 5.324, 11.77], [9.398, 4.539, 7.37], [5.057, 4.369, 8.22], [8.849, 8.543, 6.215], [2.846, 0.21, 5.643], [1.007, 9.188, 12.141], [0.757, 1.27, 8.906], [10.086, 7.746, 5.493], [2.122, 8.178, 6.014], [9.385, 0.243, 11.961], [9.021, 5.527, 11.862], [7.41, 8.107, 5.582], [7.438, 3.297, 8.595], [5.344, 2.585, 10.122], [5.612, 6.641, 6.828], [4.934, 7.84, 9.569], [2.532, 7.94, 10.412], [5.364, 5.053, 6.789], [0.629, 3.987, 12.0], [4.536, 2.653, 11.527], [6.166, 9.104, 7.653], [8.04, 3.655, 7.118], [2.998, 3.053, 11.264], [0.062, 5.156, 9.698], [8.895, 8.203, 9.378], [9.86, 1.13, 8.102], [0.459, 0.108, 11.636], [4.561, 1.15, 12.125], [0.824, 2.576, 9.86], [2.357, 2.89, 5.595], [8.244, 9.573, 9.958], [8.006, 6.766, 11.663], [6.804, 4.389, 6.308], [1.434, 2.78, 11.346], [1.598, 4.3, 7.604], [4.487, 8.931, 11.91], [5.981, 8.136, 6.345], [6.761, 10.33, 11.995], [1.528, 5.65, 5.394], [5.23, 10.314, 11.481], [9.491, 1.085, 6.515], [6.074, 3.774, 9.319], [8.904, 10.156, 6.063], [3.611, 9.394, 7.841], [0.962, 7.053, 6.076], [5.162, 3.876, 12.412], [10.414, 8.092, 9.944], [8.001, 7.01, 10.033], [0.86, 0.118, 10.045], [6.332, 4.943, 10.387], [8.182, 9.723, 11.582], [4.042, 7.705, 10.917], [8.875, 8.168, 7.789], [4.966, 9.235, 8.732], [0.256, 5.11, 8.108], [4.244, 6.225, 11.525], [0.015, 5.306, 11.317], [3.306, 9.262, 6.241], [1.071, 7.958, 11.07], [5.139, 10.394, 9.843], [8.444, 2.309, 6.295], [3.448, 6.455, 25.419], [3.312, 5.206, 21.83], [3.444, 1.206, 25.422], [6.619, 6.128, 16.648], [6.946, 8.895, 25.478], [1.361, 3.93, 18.802], [5.193, 1.245, 23.468], [8.804, 1.811, 16.891], [10.447, 5.084, 23.947], [5.196, 2.498, 25.052], [1.697, 7.747, 25.049], [8.768, 6.312, 21.175], [8.695, 7.748, 25.049], [2.619, 2.857, 20.673], [1.361, 4.564, 20.935], [2.202, 6.122, 19.578], [8.695, 1.248, 23.467], [1.696, 2.497, 25.05], [1.69, 1.115, 21.277], [3.447, 8.896, 25.481], [1.82, 9.573, 20.33], [1.698, 3.969, 23.661], [1.692, 1.246, 23.466], [3.446, 3.647, 25.479], [10.445, 6.452, 25.42], [8.693, 6.497, 23.465], [9.06, 8.185, 20.458], [10.42, 9.553, 19.615], [6.944, 6.454, 25.419], [10.446, 3.643, 25.473], [7.104, 8.526, 18.437], [3.448, 10.334, 23.952], [9.035, 1.684, 21.293], [6.946, 1.205, 25.422], [6.946, 5.084, 23.948], [7.085, 2.358, 21.484], [2.616, 9.689, 17.955], [11.086, 5.941, 18.12], [3.65, 3.58, 18.992], [8.696, 9.221, 23.662], [6.946, 10.334, 23.952], [10.447, 8.892, 25.473], [6.947, 3.646, 25.476], [6.801, 3.749, 19.97], [5.194, 6.495, 23.462], [11.374, 7.907, 18.684], [7.596, 5.798, 19.271], [7.002, 5.164, 21.656], [10.034, 5.47, 19.734], [5.196, 3.968, 23.662], [5.196, 7.746, 25.049], [10.7, 2.802, 21.512], [2.656, 6.25, 14.019], [8.696, 2.498, 25.05], [1.3, 1.745, 14.886], [4.954, 6.25, 21.326], [5.196, 9.219, 23.663], [9.519, 5.708, 14.604], [10.309, 2.618, 18.27], [5.351, 1.105, 21.336], [10.448, 10.334, 23.95], [1.7, 9.22, 23.663], [3.446, 5.083, 23.949], [8.696, 3.97, 23.66], [5.148, 2.509, 19.948], [3.568, 1.842, 17.997], [6.934, 10.278, 21.869], [10.4, 5.462, 21.979], [10.373, 0.095, 21.764], [10.446, 1.202, 25.422], [1.695, 6.495, 23.465], [5.606, 10.172, 19.805], [9.177, 4.214, 15.33], [2.974, 5.114, 15.239], [10.386, 0.246, 14.812], [9.303, 6.908, 17.313], [10.085, 2.979, 14.436], [5.218, 2.33, 15.738], [10.888, 1.136, 19.497], [4.838, 5.05, 14.949], [3.535, 0.411, 21.8], [9.229, 0.172, 16.225], [4.005, 4.377, 17.103], [7.62, 6.877, 17.842], [1.832, 5.745, 16.53], [5.124, 10.168, 16.867], [2.342, 3.524, 14.636], [8.688, 2.934, 19.583], [9.866, 9.751, 17.63], [3.572, 0.338, 16.976], [7.374, 3.942, 15.214], [2.752, 8.017, 19.313], [6.449, 3.62, 17.875], [3.833, 7.828, 20.79], [2.862, 0.538, 15.283], [7.827, 9.878, 15.672], [7.11, 9.297, 20.241], [9.845, 4.367, 17.041], [0.94, 1.908, 16.749], [6.638, 7.714, 21.042], [8.471, 0.068, 19.885], [3.921, 7.589, 18.141], [5.028, 4.999, 19.766], [5.701, 3.883, 16.241]]}, "run_times": ["melt and quench of 2 cells with the learned potential PET-MAD, 64 runs (176 atoms): 2,266 to 5,828 s each on 4 vCPUs (AMD EPYC, Intel Xeon).", "r²SCAN relaxation, 126 runs (176 atoms): 113 to 816 s each on 16 vCPUs (AMD EPYC, Intel Xeon).", "HSE06 single point, 4 runs (176 atoms): 574 to 992 s each on 16 vCPUs (AMD EPYC, Intel Xeon).", "r²SCAN relaxation (176 atoms): 554 s on 16 vCPUs (AMD EPYC)."]}